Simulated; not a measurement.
{"formula": "Ca2TiMoO6", "space_group": "P-1", "property": "lattice thermal conductivity", "of": {"temperature_K": 600}, "method": {"name": "the phonons' Boltzmann equation with three-phonon, four-phonon and isotope scattering but none by spins, and wave-like tunnelling between branches, on forces from r²SCAN+U", "program": "The DFT code, phono3py 4.13 and FourPhonon 1.3, with our own scripts for the force constants", "known_error": "Our test against measurement left out runs that failed such a check."}, "notes": ["The crystal is taken as perfectly ordered, and any mixing of its elements on one kind of site, as in a solid solution, would usually lower the conductivity, and greatly if their masses differ widely.", "The forces are those of the antiferromagnetic state that was calculated, at 0 K. Heat that the spins carry is left out, and so is their scattering of phonons. That scattering would lower the lattice's part, above all where the spins are disordered. In our test at 300 K, MnF₂, MnO and MnTe, and NiO and Fe₂O₃ with a U, came out at 0.7 to 1.4 times their measured conductivities, but Cr₂O₃ at 3.4 times.", "An element's sites are numbered in the order in which the structure lists them.", "Wavevectors q are in the reciprocal axes of the conventional cell.", "The remaining notes are on the crystal's structure and ground state.", "The gap in r²SCAN+U may be too narrow, but a U on Mo or W can also open a gap in a crystal that is really a metal.", "r²SCAN+U can choose the wrong magnetic order, or give one to a crystal that really has none.", "With a U, an order of the d orbitals can distort a crystal far more than it really does."], "caution": "Some of these results are doubtful; see the notes after them.", "values": {"conductivity_W_per_m_K": null}, "structure": {"cell": {"a": 5.421, "b": 5.573, "c": 7.673, "alpha": 89.89, "beta": 89.73, "gamma": 89.98}, "sites": [["Ca", "2i", 0.0143, 0.5529, 0.251], ["Ca", "2i", 0.4884, 0.0449, 0.249], ["Ti", "1a", 0, 0, 0], ["Ti", "1b", 0, 0, 0.5], ["Mo", "1e", 0.5, 0.5, 0], ["Mo", "1h", 0.5, 0.5, 0.5], ["O", "2i", 0.0863, 0.0255, 0.7496], ["O", "2i", 0.1958, 0.285, 0.4516], ["O", "2i", 0.2018, 0.2928, 0.0446], ["O", "2i", 0.2873, 0.8026, 0.0458], ["O", "2i", 0.2937, 0.7947, 0.4545], ["O", "2i", 0.4135, 0.5241, 0.7501]], "relaxed_in": "r²SCAN+U (U = 1.4 eV on Ti and 2.7 eV on Mo)", "starting_structure": "a calculated one from the Open Quantum Materials Database"}, "ground_state": {"method": "r²SCAN+U", "program": "dft", "energy_above_hull_meV_per_atom": 5, "magnetic_order": "antiferromagnetic"}, "notes_on_the_results": {"notes": ["The conductivity isn't settled, since the fitted force constants miss the cubic forces by 39.6%, where the limit is 25%. That is a failure of the fit, which in a magnet or a metal can come of the electrons changing their state as the atoms move.", "The solution itself came to 3.24 W/(m K), as a mean over directions. That and the figures below may be far off, and count as no values. The force constants were fitted to the forces in 68 randomly displaced supercells, with Born charges found by perturbation theory with PBEsol+U, on the crystal as relaxed in that, with a U of 4.38 eV on Mo.", "By direction, the solution came to 3.18 W/(m K) along a, 3.15 along b and 3.39 along c.", "The heat capacity is 3.34 MJ/(m³ K). In displacements as large as classical thermal motion's, the cubic forces are 22% of the harmonic ones. The strongest bonds set that figure, which says little of a loosely held atom. Over all the modes, most of which carry little heat, the phonons' widths are on average 5.1% of their frequencies. Four-phonon collisions make 8% of the scattering of those that carry the heat.", "Half of the heat is carried by phonons below 89 cm⁻¹, and nine tenths below 280, in a spectrum that reaches 756. Half is carried by free paths of over 10 nm, in modes that hold 0.58% of the heat capacity. Half is carried by phonons that are faster than 3.9 km/s, and half by those that live longer than 2.2 ps. These medians follow whichever modes still carry the heat, so more scattering can raise them.", "By frequency, in steps of 50 cm⁻¹ from zero, the shares of the heat are 17, 39, 17, 9, 6, 3, 2, 1 and 1%, with 4% above 450. By branch, counted from the lowest at each wavevector, the first 6 carry 25, 20, 24, 2, 1 and 1%, and the other 54 together 28%.", "These are the 8 modes with the largest shares of the heat on this mesh of 315 wavevectors, each with its number of equivalent wavevectors, its frequency, speed and lifetime, and their joint share: branch 3 at q = (1/9, 0, 0), ×2, 54 cm⁻¹, 7.8 km/s, 11 ps, 5.1%; branch 3 at q = (0, 1/7, 0), ×2, 70 cm⁻¹, 7.8 km/s, 5.9 ps, 3.8%; branch 1 at q = (0, 1/7, 0), ×2, 39 cm⁻¹, 4.5 km/s, 11 ps, 2.3%; branch 1 at q = (1/9, 0, 0), ×2, 29 cm⁻¹, 4.2 km/s, 17 ps, 2.3%; branch 2 at q = (0, 0, 1/5), ×2, 40 cm⁻¹, 4.5 km/s, 8.7 ps, 1.8%; branch 1 at q = (0, 0, 1/5), ×2, 35 cm⁻¹, 4.0 km/s, 10 ps, 1.8%; branch 2 at q = (1/9, 0, 0), ×2, 32 cm⁻¹, 5.0 km/s, 8.0 ps, 1.5%; branch 1 at q = (1/9, 1/7, 0), ×2, 45 cm⁻¹, 4.3 km/s, 9.7 ps, 1.5%. The modes nearest Γ also stand for the longer waves that the mesh misses, so their shares, and those of the lowest frequencies, depend on the mesh.", "It would be 6% higher without four-phonon scattering, the same with one isotope of each element, and the same by relaxation times, which treat every collision as resisting the flow. Tunnelling between modes gives 33% of it, or 1.1 W/(m K), which is left out of the shares of the heat above. Our own correction for the longest sound waves, which phono3py's mesh samples poorly, gives 11% of the conductivity. In grains of 100 nm, whose walls scatter every phonon, it is 2.89 W/(m K), or 89% as much. That includes 1.1 W/(m K) of tunnelling, which was calculated again with the walls' scattering added to the modes' widths. Of the heat in those grains, tunnelling aside, half is carried below 100 cm⁻¹ and nine tenths below 305, and the lowest three branches carry 63%. With tunnelling, the conductivity within such a grain is 2.77 W/(m K) along a, 2.75 along b and 3.15 along c. Tunnelling isn't calculated again for the mean values without four-phonon scattering and with one isotope of each element, but is held at 1.1 W/(m K).", "By the fitted force constants, the lowest optical mode at Γ is 115 cm⁻¹, with 30% of its kinetic energy on Ti (15% on Ti2 and 14% on Ti1), 28% on Mo (15% on Mo2 and 13% on Mo1), 24% on O and 18% on Ca (15% on Ca1); and the lowest mode of the waves that double the cell, at q = (0, 0, 1/2), is 78 cm⁻¹, with 34% of its kinetic energy on Mo (34% on Mo1), 25% on O, 24% on Ca (13% on Ca2 and 11% on Ca1) and 17% on Ti (17% on Ti1). A mode can be low because its atoms are heavy, so these shares needn't show which atom is held most loosely.", "At 600 K its phonons are strongly damped. Heat then also shifts their frequencies, which is left out, and can change the value by a third or more.", "A separate calculation of its harmonic spectrum, by frozen waves, found no imaginary mode at its own wavevectors.", "The remaining notes are on the crystal's structure and ground state.", "The crystal's structure is within 0.1 Å of space group P2_1/m.", "The crystal's relaxation began in space group P2_1/m with 20 atoms in the primitive cell, and didn't keep that symmetry."]}, "run_times": {"this_property": ["Drawing of randomly displaced supercells: 6 s on 4 vCPUs (Intel Xeon).", "r²SCAN+U single point, 73 runs (spin-polarised): from 2.5 min (120 atoms, 6 k-points) to 37 min (200 atoms, 9 k-points) on 16 vCPUs (Intel Xeon), summing to 9.5 h.", "r²SCAN+U single point, unfinished (200 atoms, 4 k-points, spin-polarised): 5.0 h on 16 vCPUs (Intel Xeon).", "PBEsol+U single point, 2 runs (40 atoms, 3×3×3 k-mesh, spin-polarised): 8 to 22 s each on 16 vCPUs.", "PBEsol+U search for the lowest filling of the orbitals (40 atoms, 8 k-points, spin-polarised, light settings): 3.5 min on 4 vCPUs (Intel Xeon).", "PBEsol+U relaxation, 2 runs (40 atoms, spin-polarised): 62 s (90 k-points, 2 steps) and 71 s (3×3×3 k-mesh, 8 steps) on 16 vCPUs (Intel Xeon).", "PBEsol+U single point with band energies, 2 runs (40 atoms, 90 k-points, spin-polarised): 29 s (bands at 35 k-points) and 2.0 min (bands at 69 k-points) on 16 vCPUs.", "PBEsol+U DFPT permittivity and Born charges with their ground state (40 atoms, 48 k-points, further k-points of its own for the field's response, spin-polarised): 16 min on 16 vCPUs (Intel Xeon).", "phono3py and FourPhonon, phonon Boltzmann transport with three-phonon scattering and randomly sampled four-phonon processes, after a fit of force constants to given forces (20 atoms, 315 three-phonon q-points): 16 min on 16 vCPUs (AMD EPYC).", "Together these used 242 vCPU-hours."]}}